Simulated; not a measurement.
{"formula": "Tm5Pt4", "space_group": "Pnma", "property": "relaxed structure and formation energy", "method": {"name": "r²SCAN", "program": "our DFT code", "known_error": "On compounds of trivalent lanthanides with 4f in the core in our tests, it missed measured volumes by 1.5% and five formation enthalpies by 0.1 eV per atom on average. Its competing phases and elements may have used any of our builds. Put on one zero, their energies agreed within 0.13 meV per atom in nine of ten, but about one magnetic run in fifty ended in another state."}, "notes": ["A learned potential took the relaxation's first steps, and DFT finished it. No distortion of lower symmetry was looked for, except any that an order of spins or orbitals brings, so the crystal may be unstable against one.", "The values with spin–orbit coupling rest on a further run, with no atom moved. All the others leave it out. In our tests on six compounds, our DFT code and VASP differed by 0.01 eV per atom on average in the coupling's effect on the formation energy. The coupling's change in the states at the Fermi level is from a coarse mesh of k-points, which in our tests left it up to 0.06 per eV per atom off.", "The hull is built from a list of measured and predicted phases of these elements, in the same method. Most of those were relaxed by a learned potential and then loosely by DFT, which in a few left the potential's cell as it was.", "The states at the Fermi level are averaged over about 0.1 eV.", "A label such as Tm1 counts that element's sites, in the structure's order.", "Our list of phases has no other structure of this formula, so none was compared.", "Tm is calculated as trivalent, with its 4f electrons held in the core, so their moment and levels are left out. Its PAW file is pslibrary's, regenerated with an added f projector that was set by agreement with VASP.", "Its values with spin–orbit coupling are our DFT code's without it, plus the changes that VASP finds in r²SCAN, since our DFT code can't add it with our PAW files that hold 4f electrons in the core."], "values": {"formation_energy_eV_per_atom": -1.324, "energy_above_hull_meV_per_atom": 0, "band_gap_eV": 0.0, "states_at_fermi_level_per_eV_per_atom": 0.6, "unenhanced_sommerfeld_coefficient_mJ_per_K2_per_mol_of_atoms": 1.41, "density_g_per_cm3": 13.76, "volume_Å3_per_atom": 21.79, "magnetic_order_without_4f_moments": "none", "formation_energy_with_spin_orbit_eV_per_atom": -1.308, "band_gap_with_spin_orbit_eV": 0.0, "states_at_fermi_level_with_spin_orbit_per_eV_per_atom": 0.63, "dimensions_of_bonding": 3, "is_polar": false, "nearest_neighbours_Å": {"Tm–Pt": 2.76, "Pt–Pt": 2.77}, "neighbours": {"Tm1": "6 Pt at 2.76 to 3.12 Å and 8 Tm (4 at 3.36, 2 at 3.48 and 2 at 3.50 Å)", "Tm2": "7 Pt at 2.91 to 3.28 Å and 4 Tm at 3.47 to 3.64 Å", "Tm3": "6 Pt at 2.78 to 2.95 Å and 5 Tm at 3.36 to 3.65 Å", "Pt1": "1 Pt at 2.77 Å and 8 Tm at 2.84 to 3.16 Å", "Pt2": "8 Tm at 2.76 to 3.28 Å and 1 Pt at 2.77 Å", "Pt3": "8 Tm at 2.78 to 3.17 Å and 1 Pt at 3.04 Å"}, "lowest_mixture_of_other_formulas": [{"formula": "TmPt", "space_group": "Pnma", "share_of_atoms": 0.556, "formation_energy_eV_per_atom": -1.441, "structure_is_from": "the Materials Project"}, {"formula": "Tm5Pt3", "space_group": "P4/ncc", "share_of_atoms": 0.444, "formation_energy_eV_per_atom": -1.178, "structure_is_from": "Alexandria"}], "energy_above_that_mixture_meV_per_atom": 0}, "structure": {"cell": {"a": 7.362, "b": 14.318, "c": 7.442}, "sites": [["Tm", "4c", 0.1854, 0.25, 0.0101], ["Tm", "8d", 0.0015, 0.0924, 0.3195], ["Tm", "8d", 0.1535, 0.6225, 0.1657], ["Pt", "4c", 0.05, 0.25, 0.6129], ["Pt", "4c", 0.322, 0.25, 0.3561], ["Pt", "8d", 0.1871, 0.0408, 0.9653]], "relaxed_in": "r²SCAN", "before_relaxation": {"source": "a calculated one from the Materials Project", "space_group": "Pnma", "cell": {"a": 7.375, "b": 14.32, "c": 7.455}, "sites": [["Tm", "4c", 0.1861, 0.25, 0.0104], ["Tm", "8d", 0.0029, 0.0931, 0.3205], ["Tm", "8d", 0.152, 0.6226, 0.1674], ["Pt", "4c", 0.0516, 0.25, 0.6118], ["Pt", "4c", 0.3229, 0.25, 0.3565], ["Pt", "8d", 0.1873, 0.0411, 0.9671]]}}, "notes_on_the_results": {"notes": ["The formation energy is relative to hcp Tm (with weak ferromagnetic 5d moments in r²SCAN; another order or stacking of that metal may lie slightly lower) and fcc Pt.", "The relaxed crystal is itself among the listed phases, one from the Materials Project, and the Materials Project or the COD lists a sample in its space group.", "Formation energies here have false steps from one lanthanide to the next. The energy above the hull mostly cancels these steps. These calculations overstate the lanthanides' contraction.", "No lower state came from starting with parallel spins.", "In r²SCAN the crystal came out without moments, but a metal with much Tm can have a lower state with weak 5d moments, as the element has. Its formation energy, and any height above the hull, would then be slightly too high."]}, "run_times": {"relaxation_and_ground_state": ["The learned potential PET-OMat, first guess at the structure, which DFT may not use (36 atoms): 10 s on 4 vCPUs (AMD EPYC).", "Our DFT code, r²SCAN single point, 5 runs (36 atoms): from 19 s (18 k-points, spin-polarised) to 59 s (144 k-points) on 16 vCPUs, summing to 2.6 min.", "Our DFT code, r²SCAN relaxation (36 atoms, 48 k-points, 5 steps): 32 s on 16 vCPUs (AMD EPYC).", "Our DFT code, r²SCAN single point with band energies (36 atoms, 64 k-points, bands at 94 k-points): 44 s on 16 vCPUs (AMD EPYC)."]}}